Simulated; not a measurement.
{"step": "MoO2I2* → MoOI2* + O*", "covered_by": "CH3*, 8 in the cell, or 7.2 a nm²", "face": "Mo(321)", "about": "Part of a network of reactions for the thermal atomic layer deposition of Mo on itself. The slab was cut from the crystal at rev-vdW-DF2's lattice (a = 3.149 Å), and is 8.2 Å thick, with its lowest 45% of atoms held. It has narrow (110) terraces, between close-packed steps. In rev-vdW-DF2's tests of this slab with Cl, CO and an adatom, a finer k-mesh than the energies' moved an energy of adsorption by up to 0.02 eV (0.9%), a wider cell (where the site was the same) by 0.010 eV (0.5%), and more held layers by 0.007 eV (0.4%), where the percentages are of those energies' mean size.", "method": "Plane-wave PAW DFT in our DFT code. rev-vdW-DF2 made the structures and vibrations, from starts that learned potentials proposed, and r²SCAN+rVV10, optB88-vdW and RPBE are single points on those structures. optB88-vdW is close kin to rev-vdW-DF2, so their agreement shows little. RPBE has no dispersion, so it binds large fragments too weakly, to the slab and to each other. A star marks what is adsorbed. Energies are electronic, with no zero-point energy unless they say so. PET-MAD ran with D3 dispersion. The slab is Mo66, with its lowest 30 atoms held, in a cell of 1.11 nm² by 25 Å, with a dipole correction. Its k-mesh is 2×2 shifted for structures and 3×3 for energies, which are extrapolated from a Gaussian smearing of 0.2 eV. Each energy had a search for lower electronic states. rev-vdW-DF2's also tested for a magnet, and the other methods have spin only where it found one. In a bond or a structure the slab's atoms are marked (s) and the layer's (l), and z is from the slab's highest atom under the layer alone. Atoms count as bonded within 1.22 times the sum of their covalent radii plus 0.1 Å, and hollows of different stacking aren't told apart. Wavenumbers are with the slab held still, so by the reduced mass the stretch of a bond to one of its atoms is too low, by up to about half where that atom is much the lighter. The layer is held still too, so the stretch of a heavy atom's bond to one of its light atoms can be several times too low. The layer's copies are spectators, and whatever the equation names is added to them. Every structure has that same count, which stay whole on the slab but are arranged anew, and its energy is taken against the layer alone, as its own search arranged it, which needn't be the lowest way. What is added can squeeze the spectators into the rest of a small cell, which can cost more than on a wide face at this coverage. Only a metal atom that is added, bare or in a complex, may bond to spectators, and not if one of its ligands is their like. Any other bond to one counts as another species, and so as another step. Whether such a layer would form, or last at a process's temperature, isn't tested here. Each reactant and product is at its lowest found, in a cell of its own with the whole layer. But MoO2I2* was sought by landing the free molecule, so a lower form may lie behind a barrier. A path may pass through such a form, and the values still count from the given one.", "the_layer_alone_in_rev-vdW-DF2": {"copies_by_their_bonds": {"C to 2 Mo": 6, "C to 3 Mo": 2}}, "search": "The learned potential PET-MAD began 18 scans and 40 guesses with the bonds half made, tried tops in 64 further arrangements of the spectators, and refined the lowest. Another search began from a low pose of MoO2I2* that DFT had relaxed. DFT tried only the lowest few paths, and a lower one may exist. Moves between sites, of the spectators too, are taken to be faster than the step.", "known_errors": ["Against 15 barriers of small molecules on Ru, Rh, Ir and NiAl, derived from measurements (three are those of functionals that match molecular beams, one of them RPBE), the mean absolute error was 0.41 eV (46% of the mean size) in rev-vdW-DF2, 0.50 (55%) in r²SCAN+rVV10, 0.35 (39%) in optB88-vdW and 0.16 (18%) in RPBE. On average rev-vdW-DF2 put the 7 from the gas 0.56 eV (77%) too low, the 5 splittings on the surface 0.29 eV (31%) too low and the 3 recombinations 0.28 eV (22%) too high. In rev-vdW-DF2, 29 differences between them of over 0.2 eV (0.87 on average) were 58% off, and 86% had the right sign. So rev-vdW-DF2 missed our pass mark (0.2 eV and 25%, with differences under 50% off and 85% right in sign). RPBE met it. Trends between faces are barely tested. No measured case had a halogen, a precursor or a large ligand, or was on Mo or a silicide.", "In all 26 whole reactions that were checked against tabulated enthalpies (of metal halides, carbonyls and RuO₄), all four methods put the way from the gaseous precursor to the film too far uphill, by a mean 1.6 to 1.9 eV a molecule (47% to 57% of the mean size). Their spread doesn't show this error, and how it's shared among the steps is unknown.", "That check is of clean faces. Among spectators only two values were checked, water's binding among O on Ru and CO's barrier to burning among O on Rh (with 0.44 of a layer, against the measured 0.5), and the mean absolute error was 0.18 eV (20% of the mean size) in rev-vdW-DF2, 0.33 (37%) in r²SCAN+rVV10, 0.18 (21%) in optB88-vdW and 0.27 (30%) in RPBE. These are too few for a pass.", "A lower arrangement may exist. A fragment that is no step's reactant has seldom had such a start.", "Of 161 random states and tops on covered faces, a search twice as long from another seed found one lower by over 0.1 eV for 29 (18%), by 1.12 eV at most, and only a higher one for 25. It found one for 1 of the 2 that had none.", "In 14 random cases with no spin in the narrower cells, VASP's r²SCAN+rVV10 gave the saddles' heights over their two ends within 0.008 eV of this program's on average (1.0% of their mean size), and 0.04 eV at worst."], "outcome": "The top is a saddle that was converged on DFT's forces, with a negative curvature along its mode. DFT relaxations from its two sides gave the structures before and after it. Those could stop at 0.05 eV/Å, so either may be a shelf and no true minimum.", "top_above_the_reactants_eV": {"covered": {"rev-vdW-DF2": 0.51, "r²SCAN+rVV10": 0.48, "optB88-vdW": 0.58, "RPBE": 0.71, "range": "0.23 eV, 40% of their mean size (0.10 eV without RPBE)"}, "clean": {"rev-vdW-DF2": 0.19, "r²SCAN+rVV10": 0.18, "optB88-vdW": 0.15, "RPBE": 0.09}}, "top_above_the_free_molecule_eV": {"covered": {"rev-vdW-DF2": -3.29, "r²SCAN+rVV10": -3.73, "optB88-vdW": -3.23, "RPBE": -0.17, "range": "3.56 eV, 137% of their mean size (0.50 eV without RPBE)", "signs": "agree"}, "clean": {"rev-vdW-DF2": -6.87, "r²SCAN+rVV10": -7.63, "optB88-vdW": -6.74, "RPBE": -4.72}}, "rise_of_the_top_from_the_clean_face_eV": {"rev-vdW-DF2": 3.58, "r²SCAN+rVV10": 3.9, "optB88-vdW": 3.52, "RPBE": 4.55, "range": "1.03 eV, 26% of their mean size (0.38 eV without RPBE)", "signs": "agree"}, "entrance": "PET-MAD pressed the molecule through the layer onto the slab and lifted it off in several ways, and DFT relaxed only the highest point of the lowest one or two, with the height of its centre held and springs that keep its bonds from stretching far, which can raise it. A point whose layer then moved by over 0.8 Å is passed over, so the easiest way in may be lower. It lay 4.4 Å from the slab, and at -0.46 eV against the free molecule in rev-vdW-DF2. So no clear barrier over the gas was seen, but the potential may hide one further in. The layer moved by up to 0.3 Å in that relaxation, so a point further in may lie higher.", "rates": {"about": "By transition-state theory, at kT/h over the highest in free energy of the top and the two sides, with no tunnelling, diffusion or count of equivalent paths. Where two fragments meet, a constant is per site, and is to be multiplied by both coverages. The adsorbate's atoms vibrate harmonically on a rigid slab, with imaginary modes and those under 50 cm⁻¹ raised to that, which understates the entropy of what is loosely bound. They leave out the layer's own vibrations and the entropy of its arrangements. The products apart have no energy here, so no rise to them is counted.", "°C": [200, 300, 400], "forward": {"rev-vdW-DF2_zero_point_change_to_the_top_eV": -0.01, "rev-vdW-DF2_prefactor_over_the_top_at_300_°C_per_s": "1.9e+12", "log10_rate_constant_per_s": {"rev-vdW-DF2": [7.0, 7.9, 8.6], "r²SCAN+rVV10": [7.2, 8.1, 8.7], "optB88-vdW": [6.2, 7.3, 8.0], "RPBE": [4.8, 6.1, 7.1], "range": [2.4, 2.0, 1.6], "range_without_RPBE": [1.0, 0.8, 0.7]}}, "from_the_gas": {"about": "Of an ideal gas that is trapped at every collision, and then either leaves or takes this step, on 15 sites a nm². It assumes a free way to where the path begins, which may be a ready hole in the layer, so the real chance may be orders of magnitude lower.", "collisions_per_site_and_s_at_10_Pa": [4100.0, 3800.0, 3500.0], "log10_chance_per_collision_if_the_way_in_is_free": {"rev-vdW-DF2": [0.0, 0.0, 0.0], "r²SCAN+rVV10": [0.0, 0.0, 0.0], "optB88-vdW": [0.0, 0.0, 0.0], "RPBE": [-5.6, -5.7, -5.8], "range": [5.6, 5.7, 5.8], "range_without_RPBE": [0.0, 0.0, 0.0]}}}, "in_rev-vdW-DF2": {"apart": {"MoO2I2*": "Mo to 6 Mo; I to 1 Mo; O to 3 Mo; O to 2 Mo"}, "along_the_path": {"before": {"eV_against_the_top_on_the_structures_mesh": -0.55, "parting_Mo1–O4_Å": 2.08, "bonded": "Mo to 6 Mo; I to 1 Mo; O to 3 Mo; O to 2 Mo"}, "top": {"eV_against_the_top_on_the_structures_mesh": 0.0, "parting_Mo1–O4_Å": 2.79, "bonded": "Mo to 6 Mo; I to 1 Mo (×2); O to 3 Mo; O to 2 Mo"}, "after": {"eV_against_the_top_on_the_structures_mesh": -0.01, "parting_Mo1–O4_Å": 2.95, "bonded": "Mo to 6 Mo; I to 1 Mo (×2); O to 3 Mo; O to 2 Mo"}}, "at_the_top": {"bonds_to_the_slab_Å": {"Mo1–Mo(s)": [2.47, 2.69, 2.78, 2.98, 3.01, 3.1], "I2–Mo(s)": [2.84], "I3–Mo(s)": [3.18], "O4–Mo(s)": [2.02, 2.02, 2.1], "O5–Mo(s)": [2.02, 2.03]}, "own_bonds_Å": {"Mo1–I2": 2.68, "Mo1–I3": 2.86, "Mo1–O5": 2.04}, "bader_charge_e": -2.14, "bader_charges_e": {"Mo1": 0.71, "I2": -0.31, "I3": -0.39, "O4": -1.09, "O5": -1.06}, "work_function_eV": {"the_layer_alone": 3.82, "with_it": 4.37}, "wavenumbers_cm-1": "39 60 65 87 96 102 148 156 202 306 390 405 465 474 519", "to_the_nearest_spectators_Å": ["O4–H(l) 2.60", "I3–H(l) 2.63", "O5–H(l) 2.73"], "structure_Å": "Mo1 0.00 0.00 0.71; I2 -0.92 2.27 1.82; I3 2.24 0.50 2.42; O4 2.42 -1.18 -0.01; O5 -1.51 -1.17 1.40; Mo(s) -0.82 0.17 -1.62; Mo(s) 1.21 -1.77 -1.53; Mo(s) 0.16 2.57 -0.79; Mo(s) 2.23 0.79 -0.75; Mo(s) -2.89 -0.54 0.06; Mo(s) -0.80 -2.48 0.02; Mo(s) 4.26 -1.15 -0.85; H(l) 2.84 -3.33 1.38; H(l) 2.36 3.12 2.22; H(l) -2.57 -3.66 1.79"}}, "doubts": ["Some of these results are doubtful; see the notes after them."], "notes_on_the_results": {"doubts": ["On PET-MAD 84 of 112 starts of MoO2I2* on the clean face broke up, so it may split as it lands. Its state is only the lowest that stayed whole.", "On a rigid slab the saddle has no imaginary mode, so its lowest one is left out of the rates."]}, "run_times": ["a search for a fragment's layers with the learned potential PET-MAD (138 atoms): 4,027 s on 16 vCPUs (AMD EPYC).", "anneals by molecular dynamics, and relaxations with a learned potential, and not DFT (98 atoms): 57 s on one shared H100.", "relaxations with a learned potential, and not DFT (98 atoms): 3 s on one shared H100.", "rev-vdW-DF2 relaxation of a slab in our DFT code, 5 runs (98 atoms): 101 to 151 s each on 16 vCPUs (AMD EPYC, Intel Xeon).", "rev-vdW-DF2 single point on a slab in our DFT code, with a search for lower electronic states, 3 runs (98 to 103 atoms): 35 to 423 s each on 16 vCPUs (AMD EPYC).", "a search for a fragment's poses with the learned potential PET-MAD (71 atoms): 1,011 s on 16 vCPUs (AMD EPYC).", "a search for a step's saddles with the learned potential PET-MAD, 3 runs (71 to 103 atoms): 445 to 2,387 s each on 16 vCPUs (AMD EPYC, Intel Xeon).", "a search for a fragment's poses among spectators with the learned potential PET-MAD (103 atoms): 923 s on 16 vCPUs (AMD EPYC).", "rev-vdW-DF2 search for a saddle and its ends in our DFT code, with the learned potential PET-MAD choosing the steps, 2 runs (103 atoms): 1,106 to 1,706 s each on 16 vCPUs (Intel Xeon).", "r²SCAN+rVV10 single point on a slab in our DFT code, with a search for lower electronic states, 2 runs (98 to 103 atoms): 221 to 222 s each on 16 vCPUs (AMD EPYC).", "optB88-vdW single point on a slab in our DFT code, with a search for lower electronic states, 2 runs (98 to 103 atoms): 98 to 125 s each on 16 vCPUs (AMD EPYC, Intel Xeon).", "RPBE single point on a slab in our DFT code, with a search for lower electronic states, 2 runs (98 to 103 atoms): 52 to 78 s each on 16 vCPUs (AMD EPYC).", "rev-vdW-DF2 force constants of an adsorbate by finite differences in our DFT code (103 atoms): 471 s on 16 vCPUs (AMD EPYC)."]}